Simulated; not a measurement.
{"formula": "FrIrO3", "space_group": "P6_3/mmc", "property": "Mössbauer parameters", "of": {"nucleus": "193Ir"}, "method": {"name": "r²SCAN", "program": "dft", "known_error": "These runs use's own PAW data, which differ from the ground state's."}, "notes": ["Spin–orbit coupling is left out, which can move the gradients at and beside Ir. In our tests it moved some heavy elements' by next to nothing, and Bi's in Bi₂Se₃ by over half.", "The remaining notes are on the crystal's structure and ground state.", "Nearly all the compounds of Fr from which the hull is built are copies of like elements' compounds, so a missing competing phase is likelier than usual."], "structure": {"cell": {"a": 6.533, "c": 5.125}, "sites": [["Fr", "2c", "1/3", "2/3", 0.25], ["Ir", "2a", 0, 0, 0], ["O", "6h", 0.8673, 0.7346, 0.25]], "relaxed_in": "r²SCAN", "starting_structure": "a guess, made by putting other elements into another crystal's structure, with its cell estimated from like compounds, by learned potentials and a fit to DFT's volumes"}, "values": {"sites": {"Ir": {"isomer_shift_mm_per_s": 0.06, "quadrupole_splitting_mm_per_s": 0.64, "Vzz_1e21_V_per_m2": 4.15, "asymmetry": 0, "Vzz_axis": "along c"}}}, "ground_state": {"method": "r²SCAN", "program": "dft", "energy_above_hull_meV_per_atom": 0, "magnetic_order": "none"}, "notes_on_the_results": {"notes": ["The parameters are for atoms at rest. Velocities are for the γ ray of 73 keV. The splitting has the sign of eQVzz, for the ground level's tabulated quadrupole moment Q of +751 mb (Stone, IAEA, INDC(NDS)-0833, 2021).", "At Ir, a coarser mesh of k-points changes the quadrupole splitting by 0.06 mm/s.", "By Löwdin's projections in the DFT code, Ir's d orbitals hold 6.86 electrons, and dxy + dx²−y² − (dxz + dyz)/2 − dz² is +0.23, with z along the axis of Vzz. These counts move charge from anions to cations, so they compare only between sites with like neighbours, and to about 0.03 electron. A positive imbalance makes Vzz more positive, but uneven p orbitals, which aren't counted, often outweigh it.", "The isomer shift is against Ir metal, from the density at the nucleus by a straight line that is fitted to the measured shifts of 7 sites. So few sites make the known error itself unsure, and five of them are complex ions, which we calculated in salts of our own choice."]}, "run_times": {"this_property": ["r²SCAN single point with electric field gradients (10 atoms, 2,704 k-points): 29 s on 4 vCPUs (Intel Xeon).", "r²SCAN single point with electric field gradients on a coarser k-mesh as a check (10 atoms, 1,300 k-points): 20 s on 4 vCPUs (Intel Xeon).", "r²SCAN single point (10 atoms, 640 k-points): 28 s on 4 vCPUs (Intel Xeon).", "Together these used 5.1 vCPU-minutes."]}}